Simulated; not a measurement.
{"formula": "Co3FeO8", "space_group": "Cc", "property": "refractive index and optical absorption", "method": {"name": "r²SCAN+U by independent particles, moved to HSE06's gap, without excitons, local fields, phonons or spin–orbit coupling", "program": "dft", "known_error": "We have no test on magnets, and in our tests on 54 other crystals with direct gaps over 1.2 eV, it missed the refractive index measured below the gap by 3% on average."}, "notes": ["HSE06 can hold up moments and open a false gap in a compound that is really a metal, as many with one d electron or a mixed valence are.", "The onsets share the error of HSE06's gap. In our tests on 44 magnetic insulators of 3d metals, HSE06 missed the measured gap, mostly an edge of absorption, by 0.7 eV on average, and was usually too wide.", "Coordinates of k are in the reciprocal axes of the conventional cell.", "The remaining notes are on the crystal's structure and ground state.", "In our tests on oxides, the gap in r²SCAN with a U missed measured ones by 0.5 eV on average, and was about as often too wide as too narrow.", "r²SCAN+U can choose the wrong magnetic order, or give one to a crystal that really has none.", "With a U, an order of the d orbitals can distort a crystal far more than it really does."], "caution": "Some of these results are doubtful; see the notes after them.", "values": {"refractive_index_at_long_wavelengths": 3.48, "electronic_permittivity": 12.1, "refractive_index_at_589_nm": 3.11, "refractive_index_at_589_nm_by_polarisation": {"at 13° from c": 2.72, "along b": 3.3, "at 11° from a": 3.35}, "birefringence_at_long_wavelengths": 0.627, "birefringence_at_589_nm": 0.628, "abbe_number": null, "onset_of_direct_absorption_at_1_per_μm_eV": 1.04, "onset_above_band_gap_eV": 0.01, "onset_of_direct_absorption_at_10_per_μm_eV": 1.12, "direct_absorption_at_589_nm_per_μm": 27, "efficiency_of_an_ideal_solar_cell_0.5_μm_thick_by_direct_absorption_percent": 31.2}, "structure": {"cell": {"a": 5.55, "b": 9.666, "c": 8.779, "beta": 91.7}, "sites": [["Co", "4a", 0, 0.0824, 0], ["Co", "4a", 0.0044, 0.4148, 0.4942], ["Co", "4a", 0.2461, 0.1673, 0.4991], ["Fe", "4a", 0.2505, 0.332, 0.2163], ["O", "4a", 0.0135, 0.0798, 0.6069], ["O", "4a", 0.0206, 0.2561, 0.3776], ["O", "4a", 0.2483, 0.0009, 0.8911], ["O", "4a", 0.2495, 0.3347, 0.6073], ["O", "4a", 0.2488, 0.4814, 0.3752], ["O", "4a", 0.2515, 0.1613, 0.1065], ["O", "4a", 0.4653, 0.261, 0.3759], ["O", "4a", 0.4979, 0.0842, 0.6044]], "relaxed_in": "r²SCAN+U (U = 2.3 eV on Co and 2.5 eV on Fe)", "starting_structure": "a calculated one from the Materials Project"}, "ground_state": {"method": "r²SCAN+U", "program": "dft", "energy_above_hull_meV_per_atom": 206, "magnetic_order": "ferrimagnetic", "kind_of_order_is_decided_in_this_method": false}, "notes_on_the_results": {"notes": ["Every transition is moved up by 0.82 eV, which makes the least direct gap 1.04 eV, as in HSE06. That is also its band gap, to within 0.02 eV.", "The transition across r²SCAN+U's least direct gap, at a point near k = (0.42, 0.02, −0.15), is forbidden or nearly so: its Kane energy 2|p|²/m is under 0.01 eV. The first transition at that point whose mean Kane energy is 1 eV or more lies 3.03 eV higher. But absorption is strong just above that gap, so the transition across the least direct gap doesn't describe the edge.", "The polarisations' onsets lie close together: their spread, from where one reaches 1 per μm to where all do, is 0.02 eV.", "Up to 8 eV, the mean ε₂, smoothed by 0.1 eV, has peaks of 9.0 at 1.3 eV, 7.6 at 2.1 eV and 11 at 4.1 eV.", "Light of 589 nm lies above the direct gap, so the index there is the real part of a complex one, which we haven't tested and which can change fast with the wavelength. The mean index doesn't rise from 656 nm to 486, where it is 3.29 and 3.10, so it has no Abbe number.", "Sunlight (AM1.5G) offers 46.9 mA/cm² above the band gap of 1.02 eV, of which a film 500 nm thick on a mirror, with no reflection at its front, absorbs 46.2. With only the radiative loss of a perfect absorber with that gap, a film's efficiency would be 31.2%. That is as uncertain as the absorption near the edge.", "The shift exceeds the gap that it corrects, so the strength of the absorption near the edge is uncertain. Where that absorption is strong, the index is uncertain too, even at long wavelengths. In a magnet one shift for all transitions is crude, and those within an ion's own shell, which colour many such crystals, are missing.", "The remaining notes are on the crystal's structure and ground state.", "The crystal's relaxation began in space group P6_3mc with 24 atoms in the primitive cell, and didn't keep that symmetry.", "The magnetic order is undecided, since the states that were compared may fill their orbitals differently."]}, "run_times": {"this_property": ["HSE06 single point with band energies (24 atoms, 30 k-points, bands at 8 k-points, spin-polarised): 2.5 min on 16 vCPUs (AMD EPYC).", "r²SCAN+U single point with independent-particle optics (24 atoms, 600 k-points, 214 bands, k·p interpolation between the k-points, spin-polarised): 8.5 min on 16 vCPUs (AMD EPYC).", "r²SCAN+U single point with independent-particle optics (24 atoms, 600 k-points, 1 k-point for the optics, 67 empty bands, spin-polarised): 10 min on 16 vCPUs (AMD EPYC).", "Together these used 5.7 vCPU-hours."]}}